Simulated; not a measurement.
{"formula": "BaAu2SiTe4", "space_group": "I222", "property": "band gap", "method": {"name": "HSE06, without phonons or spin–orbit coupling, but for the values that name the coupling", "program": "dft"}, "notes": ["The change that spin–orbit coupling makes to the gap is from HSE06 made self-consistent with it.", "Coordinates of k are in the reciprocal axes of the conventional cell.", "The remaining notes are on the crystal's structure and ground state.", "The ground state's two gaps alone don't show whether spin–orbit coupling has inverted the bands."], "caution": "Some of these results are doubtful; see the notes after them.", "structure": {"cell": {"a": 7.174, "b": 8.279, "c": 8.738}, "sites": [["Ba", "2a", 0, 0, 0], ["Au", "4j", 0, 0.5, 0.1676], ["Si", "2c", 0, 0, 0.5], ["Te", "8k", 0.201, 0.1814, 0.6653]], "relaxed_in": "r²SCAN+rVV10", "starting_structure": "a calculated one from the Open Quantum Materials Database"}, "values": {"band_gap_eV": 0.53, "gap_type": "direct", "valence_top_at": "zone-boundary point k = (0, 0, 1)", "conduction_bottom_at": "zone-boundary point k = (0, 0, 1)", "least_direct_gap_eV": 0.53, "band_gap_with_spin_orbit_eV": 0.52, "least_direct_gap_with_spin_orbit_eV": 0.52}, "ground_state": {"method": "r²SCAN+rVV10", "program": "dft", "energy_above_hull_meV_per_atom": 39, "band_gap_eV": 0.24, "band_gap_with_spin_orbit_eV": 0.22, "magnetic_order": "none"}, "notes_on_the_results": {"notes": ["In so narrow a gap the coupling may have inverted the bands, which this calculation doesn't check."], "on_the_method": {"known_error": "In our tests on 27 semiconductors to which it gave under 1 eV, HSE06 missed the measured gap by 0.2 eV on average."}}, "run_times": {"this_property": ["HSE06 single point (8 atoms, 4×4×4 k-mesh): 25 s on 16 vCPUs (AMD EPYC).", "HSE06 single point with band energies, 5 runs (8 atoms): from 21 s (3×3×3 k-mesh, bands at 1 k-point) to 59 s (4×4×4 k-mesh, bands at 4 k-points) on 16 vCPUs (AMD EPYC), summing to 2.9 min.", "HSE06+SOC single point with band energies, 2 runs (8 atoms, 45 k-points): 2.7 min (bands at 2 k-points) and 3.3 min (bands at 4 k-points) on 32 vCPUs (AMD EPYC).", "Together these used 4.1 vCPU-hours."]}}